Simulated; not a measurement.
{"fragment": "CH3CH2CH2C", "formula": "C4H7", "face": "γ-TiAl(110)", "about": "Part of a network of reactions for the thermal atomic layer deposition of TiAl on itself. The slab was cut from the crystal at rev-vdW-DF2's lattice (a = 2.808, c = 4.064 Å), and is 8.4 Å thick, with its lowest 57% of atoms held and Al outermost. Its indices are those of the usual four-atom cell, whose a is √2 times that one. In rev-vdW-DF2 it had the lowest surface energy, by only 1 to 3%, of 8 endings of 5 low-index faces that aren't polar, each in its smallest cell, at chemical potentials midway between those of the film's equilibria with its two neighbouring solids. In rev-vdW-DF2's tests of this slab with Cl, CO and an adatom, a finer k-mesh than the energies' moved an energy of adsorption by up to 0.02 eV (1.3%), a wider cell (where the site was the same) by 0.02 eV (1.4%), and more held layers by 0.09 eV (6.0%), where the percentages are of those energies' mean size. The film is taken to be this form of the crystal, though it may grow in another, or be amorphous. The clean slab has no moment in rev-vdW-DF2, but r²SCAN+rVV10 has a magnetic state that is 5 meV an atom lower, which isn't used.", "method": "Plane-wave PAW DFT. rev-vdW-DF2 made the structures and vibrations, from starts that learned potentials proposed, and r²SCAN+rVV10, optB88-vdW and RPBE are single points on those structures. optB88-vdW is close kin to rev-vdW-DF2, so their agreement shows little, and RPBE has no dispersion, so it binds large fragments too weakly. A star marks what is adsorbed. Each fragment is alone in its cell on a clean face, where a film that grows is crowded and rough. Energies are electronic, with no zero-point energy unless they say so. The slab is Al48Ti36, with its lowest 48 atoms held, in a cell of 1.37 nm² by 27.5 Å, with a dipole correction. Its k-mesh is 2×2 shifted for structures and 3×3 for energies, which are extrapolated from a Gaussian smearing of 0.2 eV. Each energy had a search for lower electronic states. rev-vdW-DF2's also tested for a magnet, and the other methods have spin only where it found one. Free molecules and solids were relaxed in rev-vdW-DF2 too, in cells and meshes of their own, and each method has one cutoff for them and the slab. Atoms count as bonded within 1.22 times the sum of their covalent radii plus 0.1 Å, and hollows of different stacking aren't told apart. Wavenumbers are with the slab held still, so by the reduced mass the stretch of a bond to one of its atoms is too low, by up to about half where that atom is much the lighter.", "search": "The learned potential PET-MAD relaxed 112 starts, which were made by docking it at random sites. It then tried 64 changes to the lowest. Another learned potential relaxed 144 more starts. DFT relaxed 5 of the proposed structures.", "known_errors": ["Against 9 binding energies of H, O and small molecules on Ru, Rh and Ir, derived from measurements, the mean absolute error was 0.33 eV (29% of the mean size) in rev-vdW-DF2, 0.49 (43%) in r²SCAN+rVV10, 0.33 (29%) in optB88-vdW and 0.29 (25%) in RPBE. In rev-vdW-DF2, all of them were too strong. RPBE's error is mostly that of NH₃ and two alkanes, which it binds too weakly or not at all. In rev-vdW-DF2, 7 differences between them of over 0.2 eV (0.61 on average) were 25% off, and 100% had the right sign. So rev-vdW-DF2 missed our pass mark (0.2 eV and 25%, with differences under 50% off and 85% right in sign). Trends between faces are barely tested. No measured case had a halogen, a precursor or a large ligand, or was on Mo or a compound.", "A random 75 early fragments were searched again, about three times as hard and from another seed. In rev-vdW-DF2 that found a state over 0.1 eV lower (3% of a mean formation energy) in 6 of them, by at most 0.8 eV. The larger ones among them had had about 50 to 65 starts on PET-MAD, where later ones have 112."], "first_starts_that_became_something_else_on_PET-MAD": {"CH3CH2CHCH*": 1}, "formation_energy_eV": {"reaction": "4 CH4(g) → CH3CH2CH2C* + 4.5 H2(g)", "rev-vdW-DF2": 2.58, "r²SCAN+rVV10": 2.91, "optB88-vdW": 2.55, "RPBE": 3.8, "range": "1.25 eV, 42% of their mean size (0.36 eV without RPBE)", "signs": "agree"}, "in_rev-vdW-DF2": {"bonded": "C to 2 Al and 2 Ti", "bonds_to_the_slab_Å": {"C1–Ti(s)": [2.08, 2.21], "C1–Al(s)": [2.11, 2.11]}, "own_bonds_Å": {"C1–C2": 1.54, "C2–C5": 1.53, "C5–C8": 1.53}, "bader_charge_e": -1.8, "bader_charges_e": {"C1": -1.74, "C2": 0.02, "C5": 0.04, "C8": 0.03}, "work_function_eV": {"clean": 4.29, "with_it": 4.01}, "d_band_centre_of_the_bonded_atoms_when_clean_eV": 1.13, "largest_move_of_a_slab_atom_Å": 0.1, "wavenumbers_cm-1": "35 59 97 143 183 228 242 301 467 549 713 840 864 980 1029 1057 1066 1212 1250 1267 1304 1363 1397 1423 1447 1451 2692 2872 2885 2935 2939 3000 3013", "poses_and_their_eV_above_it_on_the_structures_mesh": [["C to 2 Al and 2 Ti", 0.0], ["C to 2 Al and 2 Ti", 0.04], ["C to 2 Al and 2 Ti", 0.07]], "structure_Å": "C1 0.00 0.00 0.39; C2 0.18 -0.16 1.92; H3 -0.11 -1.19 2.23; H4 1.26 -0.10 2.20; C5 -0.55 0.87 2.79; H6 -1.64 0.80 2.61; H7 -0.25 1.88 2.46; C8 -0.26 0.68 4.28; H9 0.81 0.78 4.49; H10 -0.57 -0.32 4.62; H11 -0.80 1.42 4.89; Ti(s) 0.01 -1.44 -1.28; Ti(s) 0.00 1.32 -1.22; Al(s) -2.07 -0.05 0.03; Al(s) 2.07 -0.05 0.03"}, "run_times": ["a search for a fragment's poses with the learned potential PET-MAD (95 atoms): 833 s on 16 vCPUs (Intel Xeon).", "relaxations with a learned potential, and not DFT (95 atoms): 28 s on one shared H100.", "rev-vdW-DF2 relaxation of a slab, 6 runs (84 to 95 atoms): 24 to 206 s each on 16 vCPUs (AMD EPYC, Intel Xeon).", "rev-vdW-DF2 single point on a slab, with a search for lower electronic states, 3 runs (84 to 95 atoms): 22 to 1,362 s each on 16 vCPUs (AMD EPYC, Intel Xeon).", "r²SCAN+rVV10 single point on a slab, with a search for lower electronic states, 2 runs (84 to 95 atoms): 122 to 325 s each on 16 vCPUs (AMD EPYC, Intel Xeon).", "optB88-vdW single point on a slab, with a search for lower electronic states, 2 runs (84 to 95 atoms): 37 to 46 s each on 16 vCPUs (AMD EPYC).", "RPBE single point on a slab, with a search for lower electronic states, 2 runs (84 to 95 atoms): 27 to 122 s each on 16 vCPUs (AMD EPYC, Intel Xeon).", "rev-vdW-DF2 force constants of an adsorbate by finite differences in the DFT code, 2 runs (95 atoms): 480 to 760 s each on 16 vCPUs (AMD EPYC, Intel Xeon)."]}